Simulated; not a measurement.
{"property": "binding energies and charge levels of a defect pair", "host": "monoclinic HfO₂", "formula": "HfO2", "space_group": "P2_1/c", "defect": "Sc on a site of Hf next to Si on a site of Hf", "symbol": "Sc_Hf–Si_Hf", "method": "The defects' values and the gaps are calculated by DFT, and not measured. The main ones are the hybrid HSE06's, with PBE0's and r²SCAN's beside them where those were obtained. The program is the DFT code, a plane-wave PAW code, at 420 eV, with one mean-value k-point in each supercell. In every functional the cell is held at r²SCAN's lattice, and the host's sites and the distances between them are r²SCAN's. At each charge r²SCAN relaxed many starts in the small cell (sites, bonds made or broken, spins and random moves), and the best of those in the main cell. HSE06 then relaxed the best few at the charges that might be stable, with further starts where a carrier might settle on one atom. PBE0, whose gap is wider, relaxed HSE06's lowest states again. Charged cells have Kumagai and Oba's correction (Phys. Rev. B 89, 195205), by our own code, with the static permittivity. Band edges are the perfect crystal's in the same functional, a hybrid's from a coarse mesh plus r²SCAN's change to a fine one, and they aren't shifted to the measured gap. As a check of the size, r²SCAN's lowest structures were relaxed again in the large cell. There is no spin–orbit coupling, dispersion term or vibrational energy. Each run's spin is collinear and fixed. Open shells with no net spin were tried only on dangling bonds in a covalent crystal, or where some moments had turned over by themselves. Holes on separate anions were mostly tried only with parallel spins, so their net spin is undecided.", "known_error": "Against 60 measured levels of pairs, most of them in Si and none a deep one in an oxide, this method's HSE06 missed by 0.09 eV on average and by at most 0.42, so close levels or spins may be in the wrong order, and 14 of the 60 came out metastable or at or beyond a band's edge. Against 18 measured binding energies HSE06 missed by 0.21 eV on average and by at most 0.74, nearly always binding too strongly. Other functionals' values weren't checked against measurements. Levels in wide-gap oxides and nitrides are probably less sure, since they move with the share of exact exchange. The large cell moved about 95% of r²SCAN's levels and bindings by 0.09 eV or less, though it tends to move a layered host's further. Searching 61 defects again, with three times the random moves, found a lower state in HSE06 for 5 of them, by 0.2 to 0.5 eV, and at 7 of 183 stable charges.", "definitions": "The two parts are nearest neighbours of their kinds of site, and an interstitial lies beside its partner or on an atom beside it. A binding energy is the separate parts' energy less the pair's, so it's positive where they attract. At a fixed charge the parts share it in the cheapest way that their counted states allow, which may leave a hole (h⁺) or an electron (e⁻) to the crystal. At a given Fermi level each has its own stable charge, and electrons come and go at that level. A neutral defect is the lowest of its neutral state and its charged ones with their carriers given to the crystal, at the band's edge or self-trapped. Each charge has the lowest sites, shape and spin that were found for it, so a level may join states on unlike sites. Levels are thermodynamic. Stable charges, structures and unlabelled values are HSE06's. A level at or just beyond an edge is of a localised state, and may lie inside the real gap, above all where HSE06's is too narrow. Another functional's values are for the same charges, from its own valence band, and may lie outside its own gap. They're left out where no such state was obtained in it, or its lowest isn't counted. A state isn't counted if a carrier has over 30% of its weight spread on the far half of the atoms, so shallow, hydrogen-like levels are missing, and such a donor or acceptor shows as charged across the gap. Nor is one in which the host breaks down at an extreme charge, by joining its anions with more holes than the parts bring or by further atoms leaving their sites, though most that have a milder charge's shape do count, as do most pairs with v_O at +2. Such states weren't searched in full. A state's energy is its cell's less the perfect cell's, with its electrons exchanged at the valence band's top and no reservoir for its atoms. Its nearest atoms are in Å from its middle. An atom's moment is the spin in its share of the cell, which can be a neighbour's dangling bond's. A small v is a vacancy.", "notes_with_values_in_HSE06_unless_they_name_another_method": ["Some of these results are doubtful; see the notes after them."], "band_gap_eV": {"HSE06": 5.69, "PBE0": 6.45, "r2SCAN": 4.59}, "binding_energies": {"at_fixed_charge": [{"reaction": "Sc_Hf(+1) + Si_Hf(+1) → Sc_Hf–Si_Hf(+2)", "doubt": "Undecided, since in HSE06 it would move by -1.0 eV with the rearranged states that aren't counted.", "binding_eV": {"HSE06": 0.42, "PBE0": 0.43}}, {"reaction": "Sc_Hf(0) + Si_Hf(+1) → Sc_Hf–Si_Hf(+1)", "doubt": "Undecided, since in HSE06 it would move by +0.7 eV with the rearranged states that aren't counted.", "binding_eV": {"HSE06": 0.49, "PBE0": 0.49}}, {"reaction": "Sc_Hf(-1) + Si_Hf(+1) → Sc_Hf–Si_Hf(0)", "binding_eV": {"HSE06": 0.63, "PBE0": 0.63, "r2SCAN": 0.57, "r2SCAN_in_the_large_cell": 0.56}}, {"reaction": "Sc_Hf(-1) + Si_Hf(0) → Sc_Hf–Si_Hf(-1)", "binding_eV": {"HSE06": 0.26, "PBE0": 0.26, "r2SCAN": 0.26, "r2SCAN_in_the_large_cell": 0.27}}, {"reaction": "Sc_Hf(-1) + Si_Hf(-1) → Sc_Hf–Si_Hf(-2)", "binding_eV": {"HSE06": 0.15, "PBE0": 0.15, "r2SCAN": 0.15, "r2SCAN_in_the_large_cell": 0.13}}, {"reaction": "Sc_Hf(-1) + Si_Hf(-2) → Sc_Hf–Si_Hf(-3)", "binding_eV": {"HSE06": -0.16, "PBE0": -0.16, "r2SCAN": -0.14, "r2SCAN_in_the_large_cell": -0.17}}], "by_fermi_level_in_HSE06": [{"fermi_level": "the host's own trapped hole's", "reaction": "Sc_Hf(+1) + Si_Hf(+1) → Sc_Hf–Si_Hf(+2)", "binding_eV": {"HSE06": 0.42}}, {"fermi_level": "mid-gap", "reaction": "Sc_Hf(-1) + Si_Hf(0) → Sc_Hf–Si_Hf(-1)", "binding_eV": {"HSE06": 0.26}}, {"fermi_level": "the conduction band's bottom", "reaction": "Sc_Hf(-1) + Si_Hf(-2) → Sc_Hf–Si_Hf(-3)", "binding_eV": {"HSE06": -0.16}}], "between_neutral_defects_in_HSE06": {"binding_eV": {"HSE06": 0.77}, "with_their_carriers_in_the_crystal": []}}, "stable_charges_in_HSE06": [2, 1, 0, -1, -2, -3], "charge_transition_levels": [{"transition": "(+2/+1)", "above_valence_band_eV": {"HSE06": 0.2, "PBE0": 0.58}, "below_conduction_band_in_HSE06_eV": 5.48}, {"transition": "(+1/0)", "above_valence_band_eV": {"HSE06": 0.42, "PBE0": 0.8}, "below_conduction_band_in_HSE06_eV": 5.27}, {"transition": "(0/-1)", "above_valence_band_eV": {"HSE06": 1.06, "PBE0": 1.44, "r2SCAN": 0.41, "r2SCAN_in_the_large_cell": 0.38}, "below_conduction_band_in_HSE06_eV": 4.63}, {"transition": "(-1/-2)", "above_valence_band_eV": {"HSE06": 4.82, "PBE0": 5.21, "r2SCAN": 4.0, "r2SCAN_in_the_large_cell": 4.06}, "below_conduction_band_in_HSE06_eV": 0.87}, {"transition": "(-2/-3)", "above_valence_band_eV": {"HSE06": 5.3, "PBE0": 5.7, "r2SCAN": 4.62, "r2SCAN_in_the_large_cell": 4.63}, "below_conduction_band_in_HSE06_eV": 0.39}], "parts_alone": {"Sc_Hf": {"stable_charges_in_HSE06": [1, 0, -1], "charge_transition_levels": [{"transition": "(+1/0)", "above_valence_band_eV": {"HSE06": 0.27, "PBE0": 0.65}, "below_conduction_band_in_HSE06_eV": 5.42}, {"transition": "(0/-1)", "above_valence_band_eV": {"HSE06": 0.56, "PBE0": 0.94}, "below_conduction_band_in_HSE06_eV": 5.13}]}, "Si_Hf": {"stable_charges_in_HSE06": [1, 0, -1, -2], "charge_transition_levels": [{"transition": "(+1/0)", "above_valence_band_eV": {"HSE06": 0.7, "PBE0": 1.07, "r2SCAN": 0.11, "r2SCAN_in_the_large_cell": 0.09}, "below_conduction_band_in_HSE06_eV": 4.99}, {"transition": "(0/-1)", "above_valence_band_eV": {"HSE06": 4.7, "PBE0": 5.1, "r2SCAN": 3.89, "r2SCAN_in_the_large_cell": 3.93}, "below_conduction_band_in_HSE06_eV": 0.98}, {"transition": "(-1/-2)", "above_valence_band_eV": {"HSE06": 4.99, "PBE0": 5.39, "r2SCAN": 4.33, "r2SCAN_in_the_large_cell": 4.33}, "below_conduction_band_in_HSE06_eV": 0.69}]}}, "states": [{"method": "HSE06", "charge": 2, "stable_for_fermi_levels_eV": [0.0, 0.2], "net_spin_μB": 3, "structure": "One Si lies 0.41 Å from a 7-fold site of Hf, with 6 O at 1.75 to 1.89 Å. One Sc lies on a 7-fold site of Hf, with 7 O at 2.08 to 2.70 Å. Those two atoms are 4.21 Å apart. Its largest moments, in μB, are 0.92 on O, 0.77 on O and 0.76 on O.", "energy_eV": {"HSE06": 28677.409}, "of_which_Kumagai_Oba_correction_eV": -0.328, "nearest_atoms": ["Si 1.53 -1.39 -0.38", "Sc -1.53 1.39 0.38", "O -0.01 -2.23 -0.35", "O 2.49 -2.62 -1.28", "O 0.86 -0.59 -1.85", "O 2.25 -2.19 1.11", "O 0.75 -0.04 0.63", "O 2.92 -0.18 -0.79", "O -2.02 -0.05 -1.04", "O -2.96 2.56 1.37", "O -0.53 2.15 2.06", "O -2.46 -0.10 1.59", "O -0.03 2.71 -0.44", "O -2.49 2.52 -1.25", "O 2.90 0.14 1.83"], "next_state_found": {"method": "HSE06", "higher_by_eV": {"HSE06": 0.07}, "net_spin_μB": 3, "structure": "One Si lies 0.41 Å from a 7-fold site of Hf, with 6 O at 1.75 to 1.88 Å. One Sc lies on a 7-fold site of Hf, with 7 O at 2.03 to 2.74 Å. Those two atoms are 4.21 Å apart. Its largest moments, in μB, are 0.90 on O, 0.77 on O, 0.72 on O and 0.11 on O."}}, {"method": "HSE06", "charge": 1, "stable_for_fermi_levels_eV": [0.2, 0.42], "net_spin_μB": 2, "structure": "One Si lies 0.40 Å from a 7-fold site of Hf, with 6 O at 1.75 to 1.87 Å. One Sc lies on a 7-fold site of Hf, with 7 O at 2.04 to 2.65 Å. Those two atoms are 4.19 Å apart. Its largest moments, in μB, are 0.90 on O and 0.76 on O.", "energy_eV": {"HSE06": 28677.611}, "of_which_Kumagai_Oba_correction_eV": -0.251, "nearest_atoms": ["Si 1.49 -1.43 -0.37", "Sc -1.49 1.43 0.37", "O -0.05 -2.26 -0.33", "O 2.44 -2.67 -1.26", "O 0.82 -0.64 -1.85", "O 2.20 -2.23 1.12", "O 2.87 -0.24 -0.76", "O 0.69 -0.06 0.63", "O -0.20 2.82 -0.37", "O -2.99 2.53 1.38", "O -0.62 2.02 2.21", "O -2.04 -0.08 -1.03", "O -2.58 2.46 -1.25", "O -2.50 -0.16 1.59", "O 2.86 0.07 1.84"], "next_state_found": {"method": "HSE06", "higher_by_eV": {"HSE06": 0.08}, "net_spin_μB": 2, "structure": "One Sc lies on a 7-fold site of Hf, with 6 O at 2.05 to 2.25 Å. One Si lies 0.59 Å from a 7-fold site of Hf, with 5 O at 1.65 to 1.83 Å. Those two atoms are 4.31 Å apart. Its largest moments, in μB, are 0.81 on O, 0.67 on O and 0.40 on O."}}, {"method": "HSE06", "charge": 0, "stable_for_fermi_levels_eV": [0.42, 1.06], "net_spin_μB": 1, "structure": "One Sc lies on a 7-fold site of Hf, with 6 O at 2.04 to 2.26 Å. One Si lies 0.47 Å from a 7-fold site of Hf, with 5 O at 1.66 to 1.84 Å. Those two atoms are 4.22 Å apart. Its largest moments, in μB, are 0.52 on O and 0.45 on O.", "energy_eV": {"HSE06": 28678.029}, "of_which_Kumagai_Oba_correction_eV": 0, "nearest_atoms": ["Sc -1.43 1.53 0.30", "Si 1.43 -1.53 -0.30", "O -0.06 -2.26 -0.38", "O 1.13 -0.09 0.61", "O 2.52 -2.55 -1.25", "O 0.94 -0.60 -1.80", "O 2.19 -2.41 1.13", "O -0.13 2.92 -0.42", "O -2.90 2.59 1.31", "O -0.52 2.06 2.11", "O -1.94 -0.02 -1.08", "O -2.49 2.53 -1.33", "O -2.41 -0.10 1.53", "O 3.33 0.06 -1.18", "O 2.91 0.09 1.70"], "next_state_found": {"method": "HSE06", "higher_by_eV": {"HSE06": 0.05}, "net_spin_μB": 1, "structure": "One Si lies 0.37 Å from a 7-fold site of Hf, with 6 O at 1.75 to 2.00 Å. One Sc lies on a 7-fold site of Hf, with 6 O at 2.04 to 2.26 Å. Those two atoms are 4.22 Å apart. Its largest moments, in μB, are 0.60 on O and 0.37 on O."}}, {"method": "HSE06", "charge": -1, "stable_for_fermi_levels_eV": [1.06, 4.82], "net_spin_μB": 0, "structure": "One Si lies 0.55 Å from a 7-fold site of Hf, with 4 O at 1.63 to 1.70 Å. One Sc lies on a 7-fold site of Hf, with 7 O at 2.03 to 2.28 Å. Those two atoms are 2.96 Å apart.", "energy_eV": {"HSE06": 28679.09}, "of_which_Kumagai_Oba_correction_eV": 0.415, "nearest_atoms": ["Si -0.96 0.18 -1.11", "Sc 0.96 -0.18 1.11", "O 0.30 -0.81 -0.85", "O -0.38 1.55 -1.86", "O -0.94 0.79 0.47", "O -1.99 -0.74 -2.11", "O -0.22 -1.65 1.85", "O 1.63 1.31 2.50", "O 2.55 -1.30 0.12", "O 2.05 1.40 -0.11", "O 2.13 -1.23 2.77", "O -2.73 -1.40 0.27", "O -2.80 1.55 -2.91", "O -3.31 1.50 0.01"], "next_state_found": {"method": "HSE06", "higher_by_eV": {"HSE06": 0.06}, "net_spin_μB": 0, "structure": "One Sc lies on a 7-fold site of Hf, with 7 O at 2.05 to 2.33 Å. One Si lies 0.52 Å from a 7-fold site of Hf, with 4 O at 1.64 to 1.73 Å. Those two atoms are 3.56 Å apart."}}, {"method": "HSE06", "charge": -2, "stable_for_fermi_levels_eV": [4.82, 5.3], "net_spin_μB": 1, "structure": "One Sc lies on a 7-fold site of Hf, with 7 O at 2.04 to 2.30 Å. One Si lies 0.65 Å from a 7-fold site of Hf, with 3 O at 1.65 to 1.67 Å. Those two atoms are 2.87 Å apart. Its largest moments, in μB, are 0.60 on Si.", "energy_eV": {"HSE06": 28683.91}, "of_which_Kumagai_Oba_correction_eV": 0.982, "nearest_atoms": ["Sc -0.96 0.31 -1.02", "Si 0.96 -0.31 1.02", "O -0.23 0.84 0.97", "O 0.37 -1.59 1.91", "O 0.78 -0.85 -0.56", "O 0.27 1.79 -1.68", "O -1.58 -1.18 -2.39", "O -2.49 1.43 0.03", "O -2.07 1.36 -2.62", "O -2.03 -1.30 0.25", "O 3.28 -1.38 0.09", "O 2.76 1.51 -0.05", "O 2.28 1.43 2.76", "O 2.80 -1.31 3.00"], "next_state_found": {"method": "HSE06", "higher_by_eV": {"HSE06": 0.14}, "net_spin_μB": 1, "structure": "One Si lies 0.64 Å from a 7-fold site of Hf, with 3 O at 1.65 to 1.70 Å. One Sc lies on a 7-fold site of Hf, with 7 O at 2.03 to 2.36 Å. Those two atoms are 3.66 Å apart. Its largest moments, in μB, are 0.60 on Si."}}, {"method": "HSE06", "charge": -3, "stable_for_fermi_levels_eV": [5.3, 5.69], "net_spin_μB": 0, "structure": "One Sc lies on a 7-fold site of Hf, with 7 O at 2.06 to 2.30 Å. One Si lies 0.52 Å from a 7-fold site of Hf, with 3 O at 1.75 to 1.79 Å. Those two atoms are 2.92 Å apart.", "energy_eV": {"HSE06": 28689.209}, "of_which_Kumagai_Oba_correction_eV": 1.757, "nearest_atoms": ["Sc -1.00 0.27 -1.03", "Si 1.00 -0.27 1.03", "O -0.40 0.78 0.92", "O 0.25 -1.64 1.88", "O 0.69 -0.90 -0.62", "O 0.21 1.79 -1.73", "O -1.66 -1.20 -2.45", "O -2.62 1.42 -0.03", "O -2.14 1.35 -2.68", "O -2.13 -1.32 0.19", "O 3.30 -1.43 -0.02", "O 2.27 1.49 2.78", "O 2.76 1.57 -0.14", "O 2.76 -1.35 3.00"], "next_state_found": {"method": "HSE06", "higher_by_eV": {"HSE06": 0.04}, "net_spin_μB": 0, "structure": "One Sc lies on a 7-fold site of Hf, with 7 O at 2.04 to 2.39 Å. One Si lies 0.52 Å from a 7-fold site of Hf, with 3 O at 1.74 to 1.84 Å. Those two atoms are 3.64 Å apart."}}, {"method": "HSE06", "charge": -4, "stable_for_fermi_levels_eV": null, "net_spin_μB": 1, "structure": "One Sc lies on a 7-fold site of Hf, with 7 O at 2.04 to 2.39 Å. One Si lies 0.55 Å from a 7-fold site of Hf, with 3 O at 1.75 to 1.81 Å. Those two atoms are 3.64 Å apart. Its largest moments, in μB, are 0.27 on Hf.", "energy_eV": {"HSE06": 28695.435}, "of_which_Kumagai_Oba_correction_eV": 2.659}, {"method": "HSE06", "charge": -5, "stable_for_fermi_levels_eV": null, "net_spin_μB": 0, "structure": "One Sc lies on a 7-fold site of Hf, with 7 O at 2.04 to 2.38 Å. One Si lies 0.56 Å from a 7-fold site of Hf, with 3 O at 1.75 to 1.79 Å. Those two atoms are 3.66 Å apart.", "energy_eV": {"HSE06": 28701.7}, "of_which_Kumagai_Oba_correction_eV": 3.671}], "search": {"charges_tried": [-5, -4, -3, -2, -1, 0, 1, 2], "r2SCAN_relaxations_in_the_small_cell": 483, "r2SCAN_relaxations_in_the_main_cell": 65, "HSE06_relaxations": 46}, "host_crystal": {"lattice": "relaxed in r²SCAN", "primitive_cell_Å": ["5.1140 0.0000 -0.0063", "0.0000 5.1815 0.0000", "-0.8642 0.0000 5.2243"], "atoms_Å": ["Hf 0.8923 0.2168 1.5230", "Hf 3.3574 4.9648 3.6950", "Hf 3.7896 2.8075 1.0828", "Hf 0.4602 2.3740 4.1351", "O -0.1845 3.8465 2.7241", "O 4.4343 1.3350 2.4938", "O 4.0022 1.2557 5.1060", "O 0.2476 3.9258 0.1120", "O 1.6318 0.8613 3.4243", "O 2.6180 4.3202 1.7937", "O 2.1859 3.4521 4.4058", "O 2.0639 1.7294 0.8121"], "static_permittivity_in_r2SCAN_xx_yy_zz": [19.8, 18.3, 15.0], "supercells": {"small": {"atoms": 96, "nearest_image_Å": 10.6}, "main": {"atoms": 144, "nearest_image_Å": 12.4, "matrix": [[-1, 2, -1], [1, 2, 1], [2, -1, -1]], "k_point": [0.23, -0.23, -0.208]}, "large": {"atoms": 288, "nearest_image_Å": 15.9}}}, "notes_on_the_results": {"notes_with_values_in_HSE06_unless_they_name_another_method": ["Sc_Hf–Si_Hf(-3) has more electrons than such parts usually hold, near the conduction band, so some may be the host's own.", "Sc_Hf–Si_Hf(+1) has a state in which atoms of the host have joined or left their sites to take the further holes, which isn't counted. It would lie under the less positive charges for a Fermi level below 1.38 eV. The state that is given lies 1.27 eV above it.", "Sc_Hf(+1) has a state in which atoms of the host have joined or left their sites to take the further holes, which isn't counted. It would lie under the less positive charges for a Fermi level below 0.90 eV. The state that is given lies 0.98 eV above it.", "Sc_Hf(+2) has a state in which atoms of the host have joined or left their sites to take the further holes, which isn't counted. It would lie under the less positive charges for a Fermi level below 0.68 eV.", "Si_Hf(-2) has more electrons than such parts usually hold, near the conduction band, so some may be the host's own.", "In HSE06 the host traps a hole by itself, 0.10 eV from the band's edge, so a further one that a defect holds no more than 0.05 eV deeper isn't counted."]}, "run_times": ["search of many r²SCAN relaxations, four at a time, in the small cell, 10 runs (96 atoms): 2,029 to 4,171 s each on 16 vCPUs (AMD EPYC).", "r²SCAN relaxation, in the main cell, 67 runs: 78 to 526 s each on 8 vCPUs (AMD EPYC, Intel Xeon).", "HSE06 band edges, in the primitive cell (12 atoms): 17 s on 32 vCPUs (AMD EPYC).", "r²SCAN band edges, in the primitive cell, 2 runs (12 atoms): 8 to 42 s each on 32 vCPUs (AMD EPYC).", "HSE06 relaxation, in the main cell, 47 runs: 7 to 39 s each on one H100.", "r²SCAN relaxation, in the large cell: 94 s on 32 vCPUs (AMD EPYC).", "r²SCAN relaxation, in the large cell, 6 runs: 7 to 19 s each on one H100.", "PBE0 relaxation, in the main cell, 7 runs: 7 to 18 s each on one H100.", "PBE0 band edges, in the primitive cell (12 atoms): 15 s on 32 vCPUs (AMD EPYC)."]}